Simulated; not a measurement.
{"formula": "Sr10Cu5W2Mo3O30", "space_group": "P-1", "property": "band gap", "method": {"name": "HSE06, without phonons or spin–orbit coupling, but for the values that name the coupling", "program": "dft", "known_error": "In our tests on nine magnetic oxides of copper, HSE06's gap was always wider than the measured one, by 1.4 eV on average."}, "notes": ["Excitations within a partly filled d shell can absorb light far below this gap.", "That is with the moments along c, and is only an estimate, since a magnet's band edges may be other states in the two methods.", "The remaining notes are on the crystal's structure and ground state.", "r²SCAN can choose the wrong magnetic order, or give one to a crystal that really has none."], "values": {"band_gap_eV": 3.29, "gap_type": null, "least_direct_gap_eV": null, "band_gap_with_spin_orbit_eV": 3.29, "sizes_of_the_largest_moments_within_atomic_spheres_μB": {"Cu": 0.77}}, "structure": {"cell": {"a": 5.383, "b": 5.716, "c": 22.931, "alpha": 88.52, "beta": 83.25, "gamma": 61.91}, "sites": [["Sr", "2i", 0.05, 0.0512, 0.8493], ["Sr", "2i", 0.1501, 0.1502, 0.5499], ["Sr", "2i", 0.2502, 0.2486, 0.2508], ["Sr", "2i", 0.3496, 0.3504, 0.9499], ["Sr", "2i", 0.4496, 0.4507, 0.6498], ["Cu", "1a", 0, 0, 0], ["Cu", "2i", 0.2002, 0.1995, 0.4002], ["Cu", "2i", 0.3998, 0.4011, 0.7995], ["W", "2i", 0.3003, 0.2992, 0.1002], ["Mo", "1h", 0.5, 0.5, 0.5], ["Mo", "2i", 0.0996, 0.101, 0.6997], ["O", "2i", 0.0164, 0.9239, 0.6411], ["O", "2i", 0.0359, 0.5847, 0.3453], ["O", "2i", 0.0743, 0.5798, 0.8597], ["O", "2i", 0.1263, 0.6202, 0.5402], ["O", "2i", 0.1667, 0.6144, 0.0553], ["O", "2i", 0.1837, 0.2775, 0.7581], ["O", "2i", 0.2168, 0.1244, 0.0412], ["O", "2i", 0.235, 0.7866, 0.7447], ["O", "2i", 0.2739, 0.7787, 0.2601], ["O", "2i", 0.3252, 0.8218, 0.9397], ["O", "2i", 0.3644, 0.8143, 0.455], ["O", "2i", 0.383, 0.4746, 0.1593], ["O", "2i", 0.4167, 0.3229, 0.4415], ["O", "2i", 0.4341, 0.984, 0.1452], ["O", "2i", 0.4734, 0.9807, 0.6594]], "relaxed_in": "r²SCAN", "starting_structure": "a calculated one from the Alexandria database"}, "ground_state": {"method": "r²SCAN", "program": "dft", "energy_above_hull_meV_per_atom": 36, "band_gap_eV": 1.05, "band_gap_with_spin_orbit_eV": 1.05, "magnetic_order": "antiferromagnetic"}, "notes_on_the_results": {"notes": ["Whether the gap is direct is left open, since the calculated cell, of 100 atoms, is nearly 10 copies of a smaller one, whose bands it folds together.", "Spin–orbit coupling doesn't change the gap in r²SCAN on this structure, and so is taken not to change HSE06's."]}, "run_times": {"this_property": ["HSE06 single point with band energies (100 atoms, 6 k-points, bands at 3 k-points, spin-polarised): 4.9 min on 32 vCPUs (Intel Xeon)."]}}